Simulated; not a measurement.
{"formula": "GeSi3", "space_group": "P-4m2", "property": "a dopant's or impurity's charge states, levels and formation energy", "of": {"defect": "B on Ge's site"}, "series": ["Guests on Ge's site in GeSi3 (P-4m2)", "B on Ge's site in different crystals"], "results": {"r²SCAN": {"method": {"name": "r²SCAN supercell at one k-point, searched from several starting structures in PBEsol, corrected for its size, and set against HSE06's band edges, with the energies of the states that are stable or nearly so from a larger supercell of 96 atoms at four k-points", "program": "VASP 6.6.1 for the supercells and the alignment of the band edges, and our DFT code for the host's permittivities, gap in HSE06 and competing phases, with our own scripts for the search, the relaxations and the size correction", "known_error": "As it's run here, 23 levels of single acceptors were 0.20 eV from measured ones on average, or 48% of their mean depth, and mostly too deep. It gave no value for 1 more, which may be the harder ones. For impurities of all sorts it missed our pass mark in Ge, since it lacked over a fifth of the levels and it often mistook the change from one guest to another: 29 levels were 24% of the gap off on average, and mostly too high. The tests of the method as it's run here weren't blind: the calculation, and our rules for which values count, were refined after results on those cases had been seen, though nothing was fitted to them. With earlier builds and no larger supercell, a blind test missed our pass mark on 15 acceptors, whose depths were 0.20 eV from measured ones on average (75% of the mean depth), and mostly too large. Formation energies were checked only for 8 interstitial 3d metals in Si, and were 0.43 eV (16%) from measured ones on average, and mostly too low.", "formation_energies": "They are VASP's, all raised by 0.01 eV, which is our DFT code's difference from it on single points at a charge of −1, each with its own elements. That is because VASP's PAW files here are lighter."}, "values": {"host_band_gap_in_HSE06_eV": 0.92, "stable_charges": [0, -1], "transition_levels": [{"charges": "0/-1", "rests_on": "a hydrogen-like model with r²SCAN's band mass", "above_valence_band_eV": 0.03, "below_conduction_band_eV": 0.9, "kind": "shallow acceptor"}], "formation_energy_with_fermi_level_at_valence_band_top_eV": {"0": 1.12, "-1": 1.14}, "formation_energy_with_fermi_level_in_mid_gap_eV": 0.68, "growth_for_these_energies": {"favours_the_defect": "most", "chemical_potentials_from_elements_at_0_K_eV": {"B": -0.06, "Ge": 0.0}, "in_equilibrium_with": ["the phases into which the crystal would decompose, in its place", "elemental Ge", "elemental Si", "solid SiB₃ from the Materials Project"]}}, "bader_charges": {"method": "Bader's partition of r²SCAN's density in our DFT code, on VASP's structures and spins, in units of e. They are usually much smaller than formal charges.", "doubt": "For this defect, or for many in silicon, our DFT code warned of the partition, or left some electrons in basins without a nucleus. So all these charges may be far off.", "by_the_cell's_charge": {"−1": {"guest": -1.5, "atom_that_it_replaces": -0.37, "nearest_neighbours": [{"element": "Si", "count": 4, "mean_charge": 0.56, "in_the_perfect_crystal": 0.16}]}}}, "second_code": {"method": "Our DFT code repeated the stable states in r²SCAN as single points on VASP's structures and spins, with its own PAW files and its own energies of the elements. It then searched each for a lower electronic state, with the spin free and the atoms held. The structures, the band edges, any change in a larger supercell and any hydrogen-like estimate are taken from the first calculation, so those aren't checked.", "formation_energy_from_the_elements_in_mid_gap": {"VASP_eV": 0.61, "dft_eV": 0.62, "difference_as_percent": 2.5}, "search_by_charge": {"−1": "It found no state more than 0.05 eV lower."}}}, "HSE06": {"method": {"name": "HSE06 supercell at one k-point, with the atoms relaxed from where r²SCAN left them after a search in PBEsol, and corrected for its size, with r²SCAN's changes of energy in a larger supercell of 96 atoms at four k-points", "program": "Our DFT code, after the semilocal runs in VASP 6.6.1, with our own scripts for the search, the relaxations and the size correction", "known_error": "As it's run here, 22 levels of single acceptors were 0.12 eV from measured ones on average, or 29% of their mean depth. It gave no value for 2 more, which may be the harder ones. For impurities of all sorts it missed our pass mark in Ge, since it lacked over a fifth of the levels and it often mistook the change from one guest to another: 30 levels were 24% of the gap off on average, and mostly too high. The tests of the method as it's run here weren't blind: the calculation, and our rules for which values count, were refined after results on those cases had been seen, though nothing was fitted to them."}, "values": {"host_band_gap_eV": 0.91, "stable_charges": [0, -1], "transition_levels": [{"charges": "0/-1", "rests_on": "a hydrogen-like model with r²SCAN's band mass", "above_valence_band_eV": 0.03, "below_conduction_band_eV": 0.89, "kind": "shallow acceptor"}]}}, "DD-RSH-CAM": {"method": {"name": "DD-RSH-CAM supercell at one k-point, with the atoms relaxed from where r²SCAN left them after a search in PBEsol, and corrected for its size, with r²SCAN's changes of energy in a larger supercell of 96 atoms at four k-points", "program": "Our DFT code, after the semilocal runs in VASP 6.6.1, with our own scripts for the search, the relaxations and the size correction", "known_error": "As it's run here, 20 levels of single acceptors were 0.53 eV from measured ones on average, or 122% of their mean depth, and mostly too deep. We count that as a miss. It gave no value for 4 more, which may be the harder ones. For impurities of all sorts it missed our pass mark in Ge, since it lacked over a fifth of the levels and it often mistook the change from one guest to another: 30 levels were 23% of the gap off on average, and mostly too high. The tests of the method as it's run here weren't blind: the calculation, and our rules for which values count, were refined after results on those cases had been seen, though nothing was fitted to them."}, "values": {"host_band_gap_eV": 0.86, "stable_charges": [0, -1], "transition_levels": [{"charges": "0/-1", "rests_on": "a hydrogen-like model with r²SCAN's band mass", "above_valence_band_eV": 0.03, "below_conduction_band_eV": 0.84, "kind": "shallow acceptor"}]}}}, "agreement": "The functionals r²SCAN, HSE06 and DD-RSH-CAM agree that this defect can turn negative (an acceptor level), and that it is stable at a charge of 0 and −1. A level counts here however deep it is, and needn't dope the crystal. The one level that can be compared is (0/−1): r²SCAN, HSE06 and DD-RSH-CAM make it shallow by the same hydrogen-like model, and differ by under 1% of the gap. These results aren't independent: the hybrids start from r²SCAN's structures and spins, or from each other's, and try no other charge, and r²SCAN takes HSE06's band edges.", "formation_energy_from_the_elements_in_mid_gap": {"about": "The guest comes from its element at 0 K, and any atom that it replaces returns to its own, so no compound limits their chemical potentials. The Fermi level is in the middle of HSE06's gap, and each method has its own lowest charge there. The elements have r²SCAN's structures and magnetic orders in each method, but for weak moments and moves worth under 0.05 eV, and any change that r²SCAN found in a larger supercell is added in each. Unless it's noted otherwise, the r²SCAN and rev-vdW-DF2 values are VASP's, shifted by our DFT code's difference from it on single points in r²SCAN. The HSE06 value comes from the same code and supercells as its levels, with no dispersion forces. The rev-vdW-DF2 value comes from single points in VASP on r²SCAN's structures and spins, at each charge within 0.5 eV of the lowest in r²SCAN. HSE06's and rev-vdW-DF2's formation energies haven't been checked against measurements.", "r²SCAN": {"program": "VASP, shifted towards our DFT code", "charge": -1, "energy_eV": 0.62}, "HSE06": {"program": "our DFT code", "charge": -1, "energy_eV": 0.67, "by_charge_with_fermi_level_at_valence_band_top_eV": {"−1": 1.13}}, "rev-vdW-DF2": {"program": "VASP, shifted towards our DFT code", "charge": -1, "energy_eV": 0.31}, "agreement": {"on_the_sign": "they agree", "spread_eV": 0.36, "spread_as_percent_of_the_mean_size": 68}}, "explaining_quantities": {"about": "These are for the first supercell, and the charges that came out stable, except those whose energy is only an estimate. Each functional relaxes from the last one's structure, and stops once it's predicted to gain under 8 meV more (16 in r²SCAN, after its first step), so distances may be a few hundredths of an Å off its own minimum, or still the last one's. One k-point can split bonds that should be equal, by as much as 6% for a soft centre in a narrow gap, and so a splitting of that size doesn't show a real distortion. A guest's move off its site may be false too. Orbitals are Kohn–Sham ones at the supercell's one k-point, which misses the band edges, and count from that functional's own valence-band top with no correction for the cell's charge, so they aren't transition levels. The nearest atoms needn't all be bonded.", "host_band_edges_on_r²SCAN's_structure_with_the_mean_potentials_aligned": {"r²SCAN": {"valence_band_top_eV": 0.0, "conduction_band_bottom_eV": 0.57}, "HSE06": {"valence_band_top_eV": -0.23, "conduction_band_bottom_eV": 0.69}}, "host_static_permittivity_in_r²SCAN_principal_values": [12.4, 12.4, 12.4], "r²SCAN": {"moments_and_shares": "within VASP's atomic spheres", "nearest_atoms_of_the_replaced_atom_Å": {"Si": [2.39, 2.39, 2.4, 2.4]}, "by_charge": {"-1": {"no_atom_moved_in_this_functional": true, "nearest_atoms_Å": {"Si": [2.07, 2.07, 2.08, 2.08]}, "guest_off_its_site_Å": 0.01, "largest_move_of_a_host_atom_Å": 0.33, "the_cell's_moment_μB": 0, "highest_filled_orbital": {"eV": -0.13, "percent_on_the_guest": 3}, "lowest_empty_orbital": {"eV": 1.16, "percent_on_the_guest": 0}}}}, "HSE06": {"moments_and_shares": "Hirshfeld's and Voronoi's, in our DFT code", "nearest_atoms_of_the_replaced_atom_Å": {"Si": [2.39, 2.39, 2.4, 2.4]}, "by_charge": {"-1": {"nearest_atoms_Å": {"Si": [2.08, 2.08, 2.09, 2.09]}, "guest_off_its_site_Å": 0.01, "largest_move_of_a_host_atom_Å": 0.32, "the_cell's_moment_μB": 0, "highest_filled_orbital": {"eV": -0.17, "percent_on_the_guest": 2}, "lowest_empty_orbital": {"eV": 1.54, "percent_on_the_guest": 1}}}}, "DD-RSH-CAM": {"moments_and_shares": "Hirshfeld's and Voronoi's, in our DFT code", "nearest_atoms_of_the_replaced_atom_Å": {"Si": [2.39, 2.39, 2.4, 2.4]}, "by_charge": {"-1": {"no_atom_moved_in_this_functional": true, "nearest_atoms_Å": {"Si": [2.07, 2.07, 2.08, 2.08]}, "guest_off_its_site_Å": 0.01, "largest_move_of_a_host_atom_Å": 0.33, "the_cell's_moment_μB": 0, "highest_filled_orbital": {"eV": -0.16, "percent_on_the_guest": 2}, "lowest_empty_orbital": {"eV": 1.46, "percent_on_the_guest": 1}}}}}, "structure": {"host": {"relaxed_in": "r²SCAN", "relaxed_by": "our DFT code", "cell": {"a": 3.886, "c": 5.493}, "sites": [["Ge", "1a", 0, 0, 0], ["Si", "1c", 0.5, 0.5, 0.5], ["Si", "2g", 0, 0.5, 0.2549]], "starting_structure": "an ordered model of a disordered alloy, made by putting other elements into a structure from the Materials Project or the Crystallography Open Database and relaxing it with the learned potential PET-OMat"}, "defect_in_r²SCAN": {"supercell_vectors_Å": [[-3.886, -7.771, -5.493], [3.886, -7.771, 5.493], [-7.771, 3.886, 5.493]], "the_16_nearest_atoms_from_the_guest_by_charge_Å": {"-1": [["Si", -0.01, 1.69, 1.19], ["Si", 0.0, -1.7, 1.19], ["Si", -1.68, 0.01, -1.22], ["Si", 1.68, 0.0, -1.23], ["Si", 1.89, 1.9, 2.67], ["Si", -1.89, -1.91, 2.67], ["Si", 1.89, -1.92, 2.67], ["Si", -1.9, -1.89, -2.68], ["Si", -1.89, 1.92, 2.67], ["Si", -1.9, 1.9, -2.68], ["Si", 1.91, -1.89, -2.69], ["Si", 1.92, 1.89, -2.69], ["Ge", -3.81, 0.02, 0.0], ["Ge", 3.81, -0.01, -0.05], ["Ge", -0.01, -3.83, 0.0], ["Ge", 0.01, 3.83, 0.01]]}}}, "notes": {"on all the methods": ["Charges from +1 to −1 were calculated, in a supercell of 48 atoms whose images lie 10.3 Å apart. There, at one mean-value k-point, away from Γ, VASP relaxed eleven defect structures with PBEsol, and then, with r²SCAN, the best at each charge that the defect held. A relaxation stops, often at its first step in the second functional, once it is predicted to gain under 4 meV more in the first or 8 meV in the second (16 after its first step), and that gain is counted. One that runs out of steps may have up to 50 meV left. The size correction (after Kumagai and Oba) uses a static permittivity of 12.4. Of the structures in PBEsol, 4 began from random distortions, at a charge of −1. Where PBEsol left other forms near the best there, the lowest few were relaxed in r²SCAN too. That stage found no clearly lower state that is counted.", "At a charge of −1, it has 4 Si at 2.08 Å, where Ge had 4 Si at 2.39 Å.", "Only the nearest neighbours are listed, so longer bonds may be left out.", "Every value leaves out spin–orbit coupling, which in r²SCAN narrows the host's gap by 0.04 eV (7%).", "The host was relaxed with its symmetry kept. On a coarser k-mesh that both codes took, VASP's gap with the supercell's PAW files differs from our DFT code's in HSE06 by +0.010 eV (+1.1%), and in DD-RSH-CAM by +0.031 eV (+3.5%).", "DD-RSH-CAM's share of exact exchange comes from the electronic permittivity in r²SCAN, and wasn't made self-consistent. Fitted to the screening in the random-phase approximation on r²SCAN's bands, its inverse range is 1.23 Å⁻¹.", "The search can still miss a lower structure. In 91 settled defects of a random sample, twelve further random starting structures at each charge that they held lowered the least energy at some Fermi level by over 0.1 eV in 11, in r²SCAN's first supercell. The median of those falls was 0.4 eV (17% of the gap), and the largest 1.9 eV. Counting unstable charges too, 27 of 424 states fell by over 0.1 eV. This record's values include no such further random structures.", "To scale any error here, 0.1 eV is 11% of this crystal's gap in HSE06. The tests and other runs of ours that the methods' notes cite mostly used earlier builds of the programs."], "on r²SCAN": ["Aligned by the mean electrostatic potential, HSE06's valence-band top lies 0.23 eV below r²SCAN's, and its conduction-band bottom 0.12 eV above r²SCAN's, whose gap is 0.57 eV with the supercell's settings. Unless it is said below, a deep level stays put while those edges move, so its depth changes by that edge's shift.", "With r²SCAN, VASP also relaxed the states that are stable or nearly so in a larger supercell, of 96 atoms whose images lie 13.5 Å apart, and corrected them likewise. That changed their energies by −0.04 eV at −1. In that cell they and the perfect crystal were last relaxed with four k-points in place of one, which by itself changed their energies by up to 0.01 eV. The results include those changes, while the structures are the first cell's. Any other charge takes the change of the nearest one that was repeated. Counting from the valence-band top, the first cell alone gave (0/−1) shallow, about 0.027 eV from the valence-band top by a hydrogen-like model.", "The level (0/−1) is shallow: no deeper state of its hole was found by a search that began in PBEsol, and a hydrogen-like model with a calculated band mass of 0.31 free-electron masses binds it by roughly 0.027 eV.", "These energies put the crystal 8 meV per atom above its competing phases of other formulas, which is within the functional's error, so it is taken as level with them, which narrows the chemical potentials' range or fixes them.", "The chemical potentials rest on energies at 0 K in r²SCAN, by our DFT code, of the elements, the host and any competing phases, each relaxed within its symmetry and searched for lower magnetic states in small cells. Those phases were picked from lists of known and predicted crystals by earlier calculations and learned potentials' estimates, so one may have been missed. Unmeasured cells that seem to be only the host with a little of the guest weren't counted."], "on HSE06": ["Our DFT code then relaxed the perfect cell and two of the defect's structures in HSE06, on the same lattice. The perfect cell's atoms hardly moved. The valence-band top and the gap of 0.91 eV are HSE06's by our DFT code for the crystal's own cell, whose atoms were relaxed likewise, but on a k-mesh and with its symmetry kept. That narrowed the gap by 0.01 eV.", "At each structure's end our DFT code searched for a lower electronic state, with the net spin free. The atoms were held in that search, so it can miss a state that is lower only once they have moved. For the states that count it found none more than 0.03 eV lower.", "With r²SCAN, VASP also relaxed the states that are stable or nearly so in a larger supercell, of 96 atoms whose images lie 13.5 Å apart, and corrected them likewise. That changed their energies by −0.04 eV at −1. In that cell they and the perfect crystal were last relaxed with four k-points in place of one, which by itself changed their energies by up to 0.01 eV. HSE06 wasn't run in that cell, and its energies at those charges are given the same changes. Any other charge takes the change of the nearest one that was repeated.", "As the Fermi level rises through the gap, the defect's charge goes from 0 to −1. (0/−1) is shallow: no deeper state of its hole was found, and a hydrogen-like model with a calculated band mass of 0.31 free-electron masses binds it by roughly 0.027 eV. No positive state was found to be stable in the gap.", "Counting from the valence-band top, the study from r²SCAN's energies, in HSE06's gap of 0.92 eV on r²SCAN's structure, has (0/−1) shallow, about 0.027 eV from the valence-band top by a hydrogen-like model.", "In HSE06 some of the charge is in a band at a charge of 0, so that state is left out.", "The defect's own relaxation in HSE06 gained 0.01 eV at −1.", "These further numbers aren't settled. A state at a charge of 0 isn't counted, since some of the charge is in a band. If it is counted, then by HSE06's own states, at 0 and −1, (0/−1) lies 0.10 eV above the valence-band top. The energy of so spread a hole depends on the cell. At its one k-point, the perfect crystal's highest filled level lies 0.26 eV below the valence-band top, and the hole gains up to 0.13 eV by exchange with itself.", "A shallow level's depth isn't the hybrid's own, since the model takes the mass and permittivity that the study in r²SCAN used."], "on DD-RSH-CAM": ["Our DFT code then relaxed the perfect cell and two of the defect's structures in DD-RSH-CAM, on the same lattice. The perfect cell's atoms hardly moved. The valence-band top and the gap of 0.86 eV are DD-RSH-CAM's by our DFT code for the crystal's own cell, whose atoms were relaxed likewise, but on a k-mesh and with its symmetry kept. That narrowed the gap by 0.03 eV. DD-RSH-CAM's share of exact exchange falls from 100% at short range to 8% at long range, which is the inverse of the crystal's electronic permittivity, and is half way between at 0.4 Å.", "At each structure's end our DFT code searched for a lower electronic state, with the net spin free. The atoms were held in that search, so it can miss a state that is lower only once they have moved. For the states that count it found none more than 0.03 eV lower.", "With r²SCAN, VASP also relaxed the states that are stable or nearly so in a larger supercell, of 96 atoms whose images lie 13.5 Å apart, and corrected them likewise. That changed their energies by −0.04 eV at −1. In that cell they and the perfect crystal were last relaxed with four k-points in place of one, which by itself changed their energies by up to 0.01 eV. DD-RSH-CAM wasn't run in that cell, and its energies at those charges are given the same changes. Any other charge takes the change of the nearest one that was repeated.", "As the Fermi level rises through the gap, the defect's charge goes from 0 to −1. (0/−1) is shallow: no deeper state of its hole was found, and a hydrogen-like model with a calculated band mass of 0.31 free-electron masses binds it by roughly 0.027 eV. No positive state was found to be stable in the gap.", "Counting from the valence-band top, the study from r²SCAN's energies, in HSE06's gap of 0.9 eV, has (0/−1) shallow, about 0.027 eV from the valence-band top by a hydrogen-like model.", "In DD-RSH-CAM some of the charge is in a band at a charge of 0, so that state is left out.", "The defect's own relaxation in DD-RSH-CAM gained 0.00 eV at −1.", "These further numbers aren't settled. A state at a charge of 0 isn't counted, since some of the charge is in a band. If it is counted, then by DD-RSH-CAM's own states, at 0 and −1, (0/−1) lies 0.15 eV above the valence-band top. The energy of so spread a hole depends on the cell. At its one k-point, the perfect crystal's highest filled level lies 0.25 eV below the valence-band top, and the hole gains up to 0.16 eV by exchange with itself.", "A shallow level's depth isn't the hybrid's own, since the model takes the mass and permittivity that the study in r²SCAN used."]}, "run_times": ["HSE06 single point, with a search for lower states, in our DFT code (48 atoms): 65 s on 8 vCPUs (AMD EPYC).", "HSE06 relaxation, with a search for lower states, in our DFT code, 3 runs (48 atoms): 47 to 131 s each on 8 vCPUs (AMD EPYC).", "HSE06 band edges of the host in our DFT code (4 atoms): 4 s on 16 vCPUs (AMD EPYC).", "HSE06 relaxation of the host's own cell in our DFT code (4 atoms): 11 s on 8 vCPUs (Intel Xeon).", "HSE06 band edges of the host in our DFT code (4 atoms): 14 s on 8 vCPUs (Intel Xeon).", "DD-RSH-CAM single point, with a search for lower states, in our DFT code (48 atoms): 144 s on 8 vCPUs (AMD EPYC).", "DD-RSH-CAM relaxation, with a search for lower states, in our DFT code, 3 runs (48 atoms): 130 to 268 s each on 8 vCPUs (AMD EPYC, Intel Xeon).", "DD-RSH-CAM band edges of the host in our DFT code (4 atoms): 4 s on 16 vCPUs (AMD EPYC).", "DD-RSH-CAM relaxation of the host's own cell in our DFT code (4 atoms): 11 s on 8 vCPUs (AMD EPYC).", "DD-RSH-CAM band edges of the host in our DFT code (4 atoms): 12 s on 8 vCPUs (Intel Xeon).", "HSE06 single point of a reference in our DFT code, 2 runs (2 to 12 atoms): 16 to 18 s each on 8 vCPUs (AMD EPYC).", "r²SCAN single point, with a search for lower states, in our DFT code, 2 runs (48 atoms): 23 s each on 8 vCPUs (AMD EPYC).", "r²SCAN single point of a reference in our DFT code, 2 runs (2 to 12 atoms): 4 to 5 s each on 8 vCPUs (AMD EPYC)."]}